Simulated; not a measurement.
{"formula": "AgC3O2N4H3", "space_group": "P-1", "property": "relaxed structure and formation energy", "method": {"name": "r²SCAN+rVV10", "program": "dft", "known_error": "On molecular and organic crystals with hydrogen in our tests, none with a Hubbard U, it put 14 formation energies 0.1 eV per atom below their measured enthalpies, and made volumes 5% too small, on average. Its competing phases and elements may have used one too. Put on one zero, their energies agreed within 0.13 meV per atom in nine of ten, but about one magnetic run in fifty ended in another state."}, "notes": ["The hull is built from a list of measured and predicted phases of these elements, in the same method. Most of those were relaxed by a learned potential and then loosely by DFT, which in a few left the potential's cell as it was.", "In our tests the cohesive energies of 22 transition metals missed by 0.4 eV per atom on average, and a compound carries its elements' errors in proportion.", "The formation energy leaves out zero-point energy, which matters with so much hydrogen.", "An organic compound can lie far above the hull and still keep, since its bonds change only over high barriers.", "A label such as C1 counts that element's sites, in the structure's order.", "The formation energy is relative to fcc Ag, graphite, O₂ molecules, N₂ molecules and H₂ molecules.", "Our list of phases has no other structure of this formula, so none was compared.", "r²SCAN+rVV10 puts Cu's and Ag's filled d levels too high, so such a compound's gap is typically 0.6 to 1.1 eV too narrow, and can close."], "structure": {"cell": {"a": 4.994, "b": 7.522, "c": 8.178, "alpha": 110.29, "beta": 100.75, "gamma": 105.26}, "sites": [["Ag", "2i", 0.1118, 0.3371, 0.4572], ["C", "2i", 0.2789, 0.7467, 0.2771], ["C", "2i", 0.3337, 0.6672, 0.8555], ["C", "2i", 0.4525, 0.2267, 0.9501], ["O", "2i", 0.1105, 0.7125, 0.8286], ["O", "2i", 0.4091, 0.5454, 0.7408], ["N", "2i", 0.1611, 0.8622, 0.3782], ["N", "2i", 0.2213, 1.031, 0.3455], ["N", "2i", 0.3675, 1.0204, 0.2302], ["N", "2i", 0.408, 0.8433, 0.1869], ["H", "2i", 0.2782, 0.5991, 0.2662], ["H", "2i", 0.284, 0.0951, 0.9428], ["H", "2i", 0.351, 0.3264, 0.9171]], "relaxed_in": "r²SCAN+rVV10", "before_relaxation": {"source": "a measured one from the Crystallography Open Database", "space_group": "P-1", "cell": {"a": 5.158, "b": 7.78, "c": 7.871, "alpha": 109.4, "beta": 98.87, "gamma": 104.85}, "sites": [["Ag", "2i", 0.1119, 0.3056, 0.4492], ["C", "2i", 0.281, 0.7254, 0.2646], ["C", "2i", 0.3444, 0.6645, 0.8374], ["C", "2i", 0.4491, 0.2385, 0.9677], ["O", "2i", 0.1195, 0.6949, 0.8227], ["O", "2i", 0.4281, 0.5639, 0.7082], ["N", "2i", 0.156, 0.8322, 0.3697], ["N", "2i", 0.2161, 0.9973, 0.3396], ["N", "2i", 0.372, 0.9946, 0.2248], ["N", "2i", 0.412, 0.8243, 0.177], ["H", "2i", 0.2775, 0.6022, 0.2545], ["H", "2i", 0.3036, 0.1281, 0.9627], ["H", "2i", 0.3632, 0.329, 0.9455]]}}, "values": {"formation_energy_eV_per_atom": -0.167, "energy_above_hull_meV_per_atom": 324, "cohesive_energy_eV_per_atom": 4.64, "band_gap_eV": 3.28, "gap_is_direct": false, "least_direct_gap_eV": 3.36, "density_g_per_cm3": 2.95, "volume_Å3_per_atom": 10.18, "magnetic_order": "none", "dimensions_of_bonding": 2, "is_polar": false, "nearest_neighbours_Å": {"C–H": 1.08, "C–O": 1.25, "N–N": 1.29, "C–N": 1.32, "Ag–O": 2.24}, "neighbours": {"Ag": "2 O at 2.24 and 2.25 Å, 2 N at 2.41 and 2.63 Å and 1 Ag at 2.88 Å [AgO₂N₂, with angles of 80 to 150°]", "C1": "1 H at 1.08 Å and 2 N at 1.32 and 1.34 Å (N–C–N 108°)", "C2": "2 O at 1.25 and 1.26 Å (128° apart) and 1 C at 1.53 Å", "C3": "2 H at 1.09 Å (109° apart), 1 N at 1.45 Å and 1 C at 1.53 Å (N–C–C 112°)", "O1 and O2": "1 C at 1.25 to 1.26 Å and 1 Ag at 2.24 to 2.25 Å (C–O–Ag 118 to 122°)", "N1": "1 C at 1.32 Å, 1 N at 1.36 Å (C–N–N 105°) and 1 Ag at 2.63 Å", "N2": "2 N at 1.29 and 1.36 Å (111° apart) and 1 Ag at 2.41 Å", "N3": "2 N at 1.29 and 1.34 Å (106° apart)", "N4": "1 N at 1.34 Å and 2 C at 1.34 and 1.45 Å", "H1, H2 and H3": "1 C at 1.08 to 1.09 Å"}, "lowest_mixture_of_other_formulas": [{"formula": "NH4HCO3", "space_group": "Pccn", "share_of_atoms": 0.385, "formation_energy_eV_per_atom": -0.965, "structure_is_from": "the Materials Project"}, {"formula": "N2", "space_group": "P4_2/mnm", "share_of_atoms": 0.231, "formation_energy_eV_per_atom": -0.047, "structure_is_from": "the Materials Project"}, {"formula": "C3H3O3N3", "space_group": "C2/c", "share_of_atoms": 0.154, "formation_energy_eV_per_atom": -0.711, "structure_is_from": "the Materials Project"}, {"formula": "C", "share_of_atoms": 0.154}, {"formula": "Ag", "share_of_atoms": 0.077}], "energy_above_that_mixture_meV_per_atom": 324}, "measured": ["The calculation began from the structure of COD 2225013 (doi:10.1107/S1600536810001236).", "Measured: volume 10.69 Å³/atom (293 K, diffraction)."], "notes_on_the_results": {"notes": ["DFT reaches this structure both by itself and after a learned potential has taken the relaxation's first steps. No distortion of lower symmetry was looked for, except any that an order of spins or orbitals brings, so the crystal may be unstable against one.", "The strongest bonds, judged by their lengths, form layers, and the shortest contact between those is O–H at 2.12 Å. Between atoms other than H it is C–N at 2.82 Å.", "No moments survive from a start with parallel spins.", "The band gap is indirect, from the zone-boundary point k = (0.5, 0, −0.5) to the zone-boundary point k = (0.5, 0, 0). The least direct gap lies at the zone-boundary point k = (0.5, 0, 0). Here k is in the reciprocal axes of the conventional cell."]}, "run_times": {"relaxation_and_ground_state": ["The learned potential PET-MAD, first guess at the structure, which DFT may not use (26 atoms): 16 s on 4 vCPUs (Intel Xeon).", "r²SCAN+rVV10 single point, 2 runs (26 atoms, spin-polarised): 11 s (36 k-points) and 13 s (45 k-points) on 16 vCPUs (AMD EPYC).", "r²SCAN+rVV10 relaxation, 5 runs (26 atoms): from 7 s (45 k-points, 2 steps) to 27 s (36 k-points, 16 steps) on 16 vCPUs (AMD EPYC), summing to 88 s.", "r²SCAN+rVV10 single point with band energies, 2 runs (26 atoms, 45 k-points): 9 s (bands at 52 k-points) and 16 s (bands at 153 k-points) on 16 vCPUs (AMD EPYC).", "Together these used 38 vCPU-minutes."]}}